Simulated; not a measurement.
{"formula": "TiCoIrIn", "space_group": "F-43m", "property": "magnetic ground state among collinear orders", "method": {"name": "r²SCAN", "program": "dft", "known_error": "On metals of V to Ni other than oxides and halides in our tests, it told rightly whether a magnet has a net moment or is an antiferromagnet in 82 of 96, made strong magnets' net moments 14% too large on average, and gave moments to 13 of 22 that have no magnetic order. Its competing phases and elements may have used any of our builds. Put on one zero, their energies agreed within 0.13 meV per atom in nine of ten, but about one magnetic run in fifty ended in another state."}, "notes": ["The moments are spins alone, and a site's is that within a sphere whose radius is about 0.4 of its atom's shortest bond.", "The values with spin–orbit coupling rest on a further run, with no atom moved and the spins started along c. All the others leave it out.", "r²SCAN puts the magnetic metals Cr, Fe and Co too low in energy beside many of their compounds, so one that has been made can seem unstable, most of all where that element is among its competing phases.", "Plain r²SCAN's moments in the antiferromagnetic metals that we tested were about right where the measured ones are large, but 1 to 2 μB too high where those are about 2 μB or less. Plain r²SCAN also gives moments, small or large, to many metals that have no magnetic order."], "caution": "Some of these results are doubtful; see the notes after them.", "values": {"magnetic_order": "antiferromagnetic", "kind_of_order_is_decided_in_this_method": true, "net_moment_μB_per_formula_unit": 0.0, "site_moments_μB": {"Co": [1.59, -1.59], "Ir": [0.1, -0.1]}, "with_spin_orbit": {"sizes_of_spin_moments_μB": {"Co": 1.59}}, "without_it_on_the_same_k_points": {"sizes_of_spin_moments_μB": {"Co": 1.59}}, "list_of_orders": [{"order": "the ground state's order (spins opposed in 2/3 of the Co–Co pairs at 4.40 Å and none at 6.23 Å)", "energy_meV_per_magnetic_atom": -49}, {"order": "parallel spins", "energy_meV_per_magnetic_atom": 0}, {"order": "spins opposed in 2/3 of the Co–Co pairs at 4.40 Å and 1/3 at 6.23 Å", "energy_meV_per_magnetic_atom": 13.9}, {"order": "spins opposed in half of the Co–Co pairs at 4.40 Å and all at 6.23 Å", "energy_meV_per_magnetic_atom": 185}]}, "structure": {"cell": {"a": 6.228}, "sites": [["Ti", "4a", 0, 0, 0], ["Co", "4c", 0.25, 0.25, 0.25], ["Ir", "4d", 0.75, 0.75, 0.75], ["In", "4b", 0.5, 0.5, 0.5]], "relaxed_in": "r²SCAN", "starting_structure": "a calculated one from the Open Quantum Materials Database"}, "ground_state": {"method": "r²SCAN", "program": "dft", "energy_above_hull_meV_per_atom": 3}, "notes_on_the_results": {"notes": ["By their coarse meshes of k-points, the list's energies can be several meV off.", "Spins are opposed in 2/3 of the Co–Co pairs at 4.40 Å and in none at 6.23 Å. The spins form alternating (100) layers, 3.1 Å apart.", "This is the lowest state found from five collinear starts. The list's distances and energies, per Co, are from rougher runs with fewer k-points, on the structure relaxed from parallel spins. With the full k-points, and relaxed only where that promised a gain, this state lies 48 meV per Co below parallel spins. Relaxing this order promised next to no gain, so its structure is the one to which the parallel start relaxed. The list leaves out the state without moments, which lies at +485."]}}